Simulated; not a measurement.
{"formula": "AuSiTe", "space_group": "Pnma", "property": "electric field gradients and quadrupole couplings", "method": {"name": "r²SCAN+rVV10", "program": "dft", "known_error": "These runs use's own PAW data, which differ from the ground state's."}, "notes": ["The gradients are for atoms at rest. Vzz is the tensor's principal value of largest size. A coupling is the size of eQVzz/h, for the isotope's tabulated quadrupole moment Q (Stone, IAEA, INDC(NDS)-0833, 2021).", "Spin–orbit coupling is left out, which can move the gradients at and beside Au and Te. In our tests it moved some heavy elements' by next to nothing, and Bi's in Bi₂Se₃ by over half."], "caution": "Some of these results are doubtful; see the notes after them.", "values": {"sites": {"Au": {"Vzz_1e21_V_per_m2": 31.8, "asymmetry": 0.96, "Vzz_axis": "at 87° to its shortest bond (to Si)", "isotope": "197Au", "quadrupole_coupling_size_MHz": 421, "highest_NQR_line_MHz": 241}, "Si": {"Vzz_1e21_V_per_m2": 2.52, "asymmetry": 0.89}, "Te": {"Vzz_1e21_V_per_m2": -40.2, "asymmetry": 0.53}}}, "structure": {"cell": {"a": 6.353, "b": 4.106, "c": 11.929}, "sites": [["Au", "4c", 0.0594, 0.25, 0.0684], ["Si", "4c", 0.3338, 0.25, 0.655], ["Te", "4c", 0.4348, 0.25, 0.8593]], "relaxed_in": "r²SCAN+rVV10", "starting_structure": "a calculated one from the Open Quantum Materials Database"}, "ground_state": {"method": "r²SCAN+rVV10", "program": "dft", "energy_above_hull_meV_per_atom": 73, "magnetic_order": "none"}, "notes_on_the_results": {"notes": ["By Löwdin's projections in the DFT code, Au's d orbitals hold 9.64 electrons, and dxy + dx²−y² − (dxz + dyz)/2 − dz² is −0.17, with z along the axis of Vzz. These counts move charge from anions to cations, so they compare only between sites with like neighbours, and to about 0.03 electron. A positive imbalance makes Vzz more positive, but uneven p orbitals, which aren't counted, often outweigh it.", "The gradient at Au is less sure than the known error says. Those of linear gold(I) were 11 to 38% too small, and those of square-planar gold(III) up to 1.9 mm/s off, most of all where the measured one is near zero.", "At Si and Te, a coarser mesh of k-points may change the gradient by up to a quarter, or by 0.04 × 10²¹ V/m² where it is small.", "Where the asymmetry is near 1, Vzz's sign and axis say little."]}, "run_times": {"this_property": ["r²SCAN+rVV10 single point with electric field gradients (12 atoms, 616 k-points): 1.8 min on 4 vCPUs (Intel Xeon).", "r²SCAN+rVV10 single point with electric field gradients on a coarser k-mesh as a check (12 atoms, 288 k-points): 57 s on 4 vCPUs (Intel Xeon).", "r²SCAN+rVV10 single point (12 atoms, 288 k-points): 18 s on 16 vCPUs (AMD EPYC).", "Together these used 16 vCPU-minutes."]}}